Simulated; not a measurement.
{"formula": "C15H22O2", "space_group": "C2", "property": "effective masses", "method": {"name": "r²SCAN+rVV10 without spin–orbit coupling or phonons, as the bare bands' conductivity masses, averaged over each edge's carriers at 300 K", "program": "The DFT code and BoltzTraP2 26.3.1"}, "notes": ["A carrier's mass is the harmonic mean over directions.", "The distance to the next band is the least at one k-point, among the states within 0.1 eV of the edge.", "A density-of-states mass gives the effective density of states at 300 K, and can lie under the conductivity mass where a band isn't parabolic.", "Values are capped at 50 mₑ. A heavier mass is only rough, and the interpolation's noise can make it far too light.", "Coordinates of k are in the reciprocal axes of the conventional cell.", "The remaining notes are on the crystal's structure and ground state.", "In a crystal of molecules, the gap in r²SCAN+rVV10 was typically 35 to 45% narrower than by G₀W₀ in our tests."], "caution": "Some of these results are doubtful; see the notes after them.", "values": {"electron_mass_mₑ": 10, "electron_masses_by_direction_mₑ": {"at 3° from the normal to the bc plane": 5.4, "along b": 14, "at 3° from c": 28}, "electron_density_of_states_mass_mₑ": 7.3, "effective_density_of_conduction_states_at_300_K_per_cm3": 5e+20, "conduction_bottom_at": "zone-boundary point k = (1, 0, 0)", "distance_to_the_next_conduction_band_eV": 0.11, "hole_mass_mₑ": "over 50", "hole_masses_by_direction_mₑ": {"at 6° from a": "over 50", "along b": "over 50", "at 6° from the normal to the ab plane": "over 50"}, "hole_density_of_states_mass_mₑ": 20, "effective_density_of_valence_states_at_300_K_per_cm3": 2.3e+21, "valence_top_at": "zone-boundary point k = (0, 0, 0.5)", "distance_to_the_next_valence_band_eV": 0.0}, "structure": {"cell": {"a": 18.159, "b": 9.174, "c": 7.635, "beta": 98.97}, "sites": [["C", "4c", 0.018, 0, 0.2308], ["C", "4c", 0.034, 0.7507, 0.7257], ["C", "4c", 0.0373, 0.9133, 0.7297], ["C", "4c", 0.0718, 0.4409, 0.1721], ["C", "4c", 0.0896, 0.9514, 0.1862], ["C", "4c", 0.1085, 0.9785, 0.6934], ["C", "4c", 0.1104, 0.3965, 0.4957], ["C", "4c", 0.1241, 0.4547, 0.3415], ["C", "4c", 0.1436, 0.0724, 0.1605], ["C", "4c", 0.1626, 0.4037, 0.661], ["C", "4c", 0.1945, 0.5366, 0.3335], ["C", "4c", 0.2243, 0.0265, 0.1599], ["C", "4c", 0.2302, 0.5942, 0.5133], ["C", "4c", 0.2334, 0.6512, 0.911], ["C", "4c", 0.238, 0.4757, 0.6558], ["H", "4c", 0.0095, 0.1173, 0.2322], ["H", "4c", 0.0211, 0.7105, 0.3296], ["H", "4c", 0.0209, 0.3821, 0.187], ["H", "4c", 0.0461, 0.7097, 0.8619], ["H", "4c", 0.0572, 0.5499, 0.12], ["H", "4c", 0.0757, 0.7059, 0.6523], ["H", "4c", 0.059, 0.3375, 0.5019], ["H", "4c", 0.0994, 0.3873, 0.0717], ["H", "4c", 0.1085, 0.0973, 0.6963], ["H", "4c", 0.1211, 0.9403, 0.5653], ["H", "4c", 0.1216, 0.1232, 0.0325], ["H", "4c", 0.1539, 0.9389, 0.7939], ["H", "4c", 0.1395, 0.1585, 0.258], ["H", "4c", 0.1827, 0.6257, 0.2385], ["H", "4c", 0.1754, 0.6223, 0.9158], ["H", "4c", 0.1952, 0.6826, 0.5512], ["H", "4c", 0.2244, 0.9327, 0.0717], ["H", "4c", 0.2328, 0.4629, 0.2782], ["H", "4c", 0.2155, 0.1421, 0.4968], ["H", "4c", 0.2276, 0.8875, 0.3868], ["H", "4c", 0.2339, 0.7485, 0.8285], ["H", "4c", 0.2401, 0.1821, 0.9562], ["O", "4c", 0.1056, 0.8229, 0.166], ["O", "4c", 0.147, 0.3481, 0.7972]], "relaxed_in": "r²SCAN+rVV10", "starting_structure": "a measured one from the Crystallography Open Database"}, "ground_state": {"method": "r²SCAN+rVV10", "program": "dft", "energy_above_hull_meV_per_atom": 124, "magnetic_order": "none"}, "notes_on_the_results": {"notes": ["Holes, whose edge lies at the zone-boundary point k = (0, 0, 0.5): 61 mₑ at 6° from a, 78 along b and 270 at 6° from the normal to the ab plane, with a harmonic mean of 91. Their density-of-states mass, with all bands and valleys, is 20.2 mₑ. At the edge's own wavevector, the next band lies 0.05 eV lower. Among the states within 0.1 eV of the edge, that vertical distance falls to zero.", "HSE06 puts the valence top at Γ, so the holes' masses may differ from these.", "The remaining notes are on the crystal's structure and ground state.", "Its volume ends 10% smaller than in the measured structure from which it began. The calculation leaves out thermal and zero-point expansion."], "on_the_method": {"known_error": "We have no test on crystals of molecules or on bands as narrow as its electrons' and holes', whose masses depend strongly on the functional, and whose real carriers often hop as small polarons."}}, "run_times": {"this_property": ["r²SCAN+rVV10 single point with band energies, 5 runs (78 atoms, 24 k-points): from 8 s (bands at 1 k-point) to 86 s (bands at 320 k-points) on 16 vCPUs (AMD EPYC), summing to 4.1 min.", "BoltzTraP2, band interpolation and Boltzmann transport (78 atoms, 9 bands, 154 irreducible k-points): 3 s on 4 vCPUs (Intel Xeon).", "Together these used 65 vCPU-minutes."]}}